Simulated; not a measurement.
{"formula": "Mg(H2PO4)2·2H2O", "space_group": "P2_1/c", "property": "effective masses", "method": {"name": "r²SCAN+rVV10 without spin–orbit coupling or phonons, as the bare bands' conductivity masses, averaged over each edge's carriers at 300 K", "program": "The DFT code and BoltzTraP2 26.3.1", "known_error": "We have no test on bands as narrow as its holes', whose masses depend strongly on the functional, and whose real carriers often hop as small polarons, while in our tests the electrons' masses of 12 semiconductors were 8% off HSE06's."}, "notes": ["The layers lie in the bc plane.", "A carrier's mass is the harmonic mean over directions.", "The distance to the next band is the least at one k-point, among the states within 0.1 eV of the edge.", "Coordinates of k are in the reciprocal axes of the conventional cell.", "The remaining notes are on the crystal's structure and ground state.", "The gap in r²SCAN+rVV10 is typically 20 to 30% too narrow, by our tests."], "structure": {"cell": {"a": 5.225, "b": 9.89, "c": 8.53, "beta": 123.78}, "sites": [["Mg", "2a", 0, 0, 0], ["H", "4e", 0.1164, 0.2182, 0.5046], ["H", "4e", 0.4021, 0.5759, 0.3361], ["H", "4e", 0.4153, 0.0465, 0.7287], ["H", "4e", 0.4659, 0.6125, 0.1055], ["P", "4e", 0.1019, 0.714, 0.8425], ["O", "4e", 0.0069, 0.163, 0.8519], ["O", "4e", 0.1288, 0.1614, 0.6063], ["O", "4e", 0.1246, 0.6336, 0.3622], ["O", "4e", 0.4229, 0.6471, 0.9834], ["O", "4e", 0.4681, 0.0355, 0.2036]], "relaxed_in": "r²SCAN+rVV10", "starting_structure": "a calculated one from the Materials Project"}, "values": {"electron_mass_mₑ": 0.5, "electron_masses_by_direction_mₑ": {"at 15° from [10−1]": 0.49, "across that direction": 0.51}, "electron_mass_within_layers_mₑ": 0.5, "electron_density_of_states_mass_mₑ": 0.5, "effective_density_of_conduction_states_at_300_K_per_cm3": 8.8e+18, "conduction_bottom_at": "Γ", "distance_to_the_next_conduction_band_eV": 1.48, "hole_mass_mₑ": 16, "hole_masses_by_direction_mₑ": {"along b": 12, "at 21° from [101]": 14, "at 11° from [10−1]": 30}, "hole_mass_within_layers_mₑ": 16, "hole_density_of_states_mass_mₑ": 19, "effective_density_of_valence_states_at_300_K_per_cm3": 2e+21, "valence_top_at": "near k = (0.22, 0, −0.53)", "distance_to_the_next_valence_band_eV": 0.0}, "ground_state": {"method": "r²SCAN+rVV10", "program": "dft", "energy_above_hull_meV_per_atom": 0, "magnetic_order": "none"}, "run_times": {"this_property": ["r²SCAN+rVV10 single point with band energies, 6 runs (42 atoms, 36 k-points): from 6 s (bands at 1 k-point) to 42 s (bands at 294 k-points) on 16 vCPUs (AMD EPYC), summing to 2.4 min.", "BoltzTraP2, band interpolation and Boltzmann transport (42 atoms, 5 bands, 560 irreducible k-points): 4 s on 4 vCPUs (Intel Xeon).", "Together these used 39 vCPU-minutes."]}}